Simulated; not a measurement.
{"formula": "PbO2", "space_group": "Pa-3", "property": "electric field gradients and quadrupole couplings", "method": {"name": "r²SCAN", "program": "dft", "known_error": "In our tests on 74 crystals, 83 quadrupole couplings of various elements lay typically 10% from the measured ones, and within 25% four times in five, though small ones can be far off."}, "notes": ["The gradients are for atoms at rest. Vzz is the tensor's principal value of largest size. A coupling is the size of eQVzz/h, for the isotope's tabulated quadrupole moment Q (Stone, IAEA, INDC(NDS)-0833, 2021).", "Spin–orbit coupling is left out, which can move the gradients at and beside Pb. In our tests it moved some heavy elements' by next to nothing, and Bi's in Bi₂Se₃ by over half.", "We haven't compared a gradient at Pb with measurement, so the known error doesn't cover it."], "caution": "Some of these results are doubtful; see the notes after them.", "structure": {"cell": {"a": 5.367}, "sites": [["Pb", "4a", 0, 0, 0], ["O", "8c", 0.337, 0.337, 0.337]], "relaxed_in": "r²SCAN", "starting_structure": "a calculated one from the Materials Cloud three-dimensional crystals database, as copied in the data set Massive Atomic Diversity"}, "values": {"sites": {"Pb": {"Vzz_1e21_V_per_m2": 22.0, "asymmetry": 0.0}, "O": {"Vzz_1e21_V_per_m2": -12.4, "asymmetry": 0.0, "Vzz_axis": "along ⟨111⟩", "isotope": "17O", "quadrupole_coupling_size_MHz": 7.67, "highest_NQR_line_MHz": 2.3}}}, "ground_state": {"method": "r²SCAN", "program": "dft", "energy_above_hull_meV_per_atom": 35, "magnetic_order": "none"}, "notes_on_the_results": {"notes": ["By Löwdin's projections, O's p orbital along the axis of Vzz holds 1.86 electrons, and the two across it 1.54 each on average. These counts move charge from anions to cations, so they compare only between sites with like neighbours, and to about 0.03 electron. They can explain a change of tens of percent in a gradient, but no smaller one.", "At Pb, a coarser mesh of k-points may change the gradient by up to a quarter, or by 0.04 × 10²¹ V/m² where it is small.", "The remaining notes are on the crystal's structure and ground state.", "The crystal lies 35 meV per atom above another structure of this formula, a measured one (COD 9014175) in space group P4_2/mnm.", "The ground state's bands, in r²SCAN, touch or overlap only slightly, and that functional can close a real gap."]}, "run_times": {"this_property": ["r²SCAN single point with electric field gradients, 2 runs (12 atoms): 14 s (9×9×9 k-mesh) and 20 s (1,372 k-points) on 4 vCPUs (Intel Xeon).", "r²SCAN single point (12 atoms, 9×9×9 k-mesh): 16 s on 4 vCPUs (Intel Xeon).", "Together these used 3.3 vCPU-minutes."]}}